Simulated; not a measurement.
{"material": "amorphous Cu₆₉Hf₃₁", "nominal_atomic_percent": {"Cu": 69.0, "Hf": 31.0}, "how_its_cells_were_made": "The learned potential PET-MAD-S 1.6 cooled 6 melts of about 100 atoms (starting temperature 1700 to 2000 K) at 14 to 16 K/ps, with its pressure corrected to DFT's, to 45% of their starting temperature, and then to 300 K in a few ps. VASP, in r²SCAN at one k-point, without spin, then relaxed each glass's atoms and volume at 0 K. So fast a quench leaves more disorder than a real glass has, and the composition may really crystallise or unmix.", "cell": "Number 3 of 6. One cell's values scatter about the glass's.", "atoms_in_the_cell": {"Cu": 68, "Hf": 31}, "structure": {"method": "A learned potential's quench, relaxed in r²SCAN by VASP.", "cubic_cell_side_angstrom": 11.345, "positions_angstrom": {"Cu": [[7.99, 8.98, 2.77], [0.24, 4.12, 4.13], [7.03, 9.42, 0.08], [10.98, 9.83, 1.81], [6.46, 4.34, 11.23], [10.9, 3.34, 1.91], [7.67, 5.24, 7.32], [6.03, 0.46, 9.07], [3.19, 3.47, 10.04], [3.02, 6.49, 1.06], [8.6, 6.54, 2.89], [5.92, 1.84, 1.79], [10.16, 6.69, 10.17], [3.29, 10.28, 3.6], [4.32, 5.68, 3.19], [6.21, 8.34, 4.19], [1.86, 4.56, 2.39], [0.97, 9.6, 3.86], [10.1, 1.06, 2.08], [11.21, 0.19, 9.48], [6.93, 3.44, 5.92], [10.42, 1.85, 4.45], [9.13, 4.21, 3.42], [6.78, 4.28, 2.3], [3.07, 2.55, 3.34], [0.47, 4.34, 6.78], [1.53, 10.73, 7.83], [3.57, 0.87, 1.48], [6.59, 7.39, 6.69], [4.82, 7.29, 8.36], [4.47, 5.64, 10.42], [5.19, 5.35, 6.69], [5.06, 2.01, 10.77], [8.23, 2.44, 1.18], [2.36, 8.15, 7.94], [0.49, 7.53, 0.88], [8.13, 2.51, 7.78], [6.51, 9.24, 9.04], [4.65, 10.88, 10.89], [4.09, 1.54, 8.3], [2.5, 9.54, 5.82], [10.19, 10.46, 7.42], [2.61, 9.72, 9.89], [7.09, 10.85, 4.26], [0.37, 6.48, 8.29], [0.49, 11.32, 5.63], [7.02, 0.59, 11.31], [9.4, 3.56, 5.92], [8.57, 7.99, 5.02], [1.61, 6.54, 6.12], [10.9, 5.76, 2.36], [0.58, 0.19, 0.49], [8.78, 0.8, 6.12], [10.49, 8.02, 3.35], [5.0, 10.17, 5.32], [1.71, 2.55, 0.86], [5.3, 3.38, 4.01], [4.54, 3.07, 6.38], [2.14, 7.21, 10.22], [4.15, 8.08, 2.68], [4.94, 0.95, 3.84], [8.87, 9.04, 9.63], [9.53, 10.81, 0.05], [0.89, 3.38, 9.19], [2.35, 2.82, 7.47], [1.27, 2.4, 5.28], [7.84, 2.7, 10.13], [8.05, 11.21, 1.97]], "Hf": [[2.3, 9.56, 1.21], [8.53, 0.24, 9.09], [1.21, 0.79, 3.01], [3.1, 0.77, 5.8], [7.15, 6.69, 9.79], [9.22, 8.07, 0.72], [7.57, 9.77, 6.67], [6.8, 5.7, 4.59], [8.92, 4.97, 0.63], [0.79, 5.05, 11.17], [4.18, 3.89, 1.21], [11.0, 1.79, 7.39], [0.11, 8.61, 6.23], [2.85, 4.55, 5.07], [4.53, 8.25, 10.86], [9.76, 10.52, 4.17], [1.68, 7.04, 3.46], [0.16, 8.95, 9.74], [6.29, 6.87, 1.47], [7.83, 1.97, 3.78], [10.28, 5.98, 5.24], [9.72, 4.46, 8.82], [5.52, 10.3, 2.1], [4.08, 7.5, 5.48], [4.3, 10.08, 7.89], [2.38, 0.97, 10.16], [6.1, 0.98, 6.43], [10.47, 2.29, 10.88], [2.87, 5.41, 8.24], [5.7, 3.72, 8.74], [9.21, 7.36, 7.69]]}}, "density": {"method": "The volume that VASP's r²SCAN gave after the learned potential's quench.", "known_error": "Against 31 measured amorphous metals it was 3% high on average, and its root-mean-square error in a change was 9%.", "g_per_cm3": 11.2}, "resistivity": {"method": "Calculated by the Kubo–Greenwood formula, in r²SCAN without spin, by our plane-wave PAW DFT code, at 500 eV on a shifted 3×3×3 mesh. The formula's delta function is broadened to a half-width of 0.1 eV at 1/e of its height. The conductivity is averaged over the axes. The structure is VASP's relaxed one, with no thermal motion, so the temperature enters only by the Fermi function. Spin–orbit coupling, localisation beyond the cell, and a real sample's impurities, voids and surfaces are left out.", "known_error": "It narrowly missed our bar on 93 measured amorphous metals with under 40% of Mn, Fe and Co. It was about 10% low on average, and the root-mean-square error of the logarithm was 26% (32% among films), against 53% for one constant. By a split made afterwards, the 71 that are based on transition metals give 21% against 28%, with 83% of clearly different pairs in the right order, where our bar is 85%. All ten that measure over 300 µΩ cm came out at 0.4 to 0.7 of that. Only one of the 93 held nitrogen, and none was a boride or phosphide of an early transition metal.", "at_300_k_microohm_cm": 159.0, "at_other_broadenings_microohm_cm": {"0.05 eV": 180.0, "0.2 eV": 157.0, "0.4 eV": 154.0}, "notes_on_the_results": {"cautions": ["Among the checked alloys that were calculated at 100 to 200 µΩ cm, one constant did as well as this method (22%), so a small difference from another such alloy may not be real."]}}, "density_of_states": {"method": "Our sums over the same levels, in r²SCAN without spin, by our plane-wave PAW DFT code, each broadened by exp(−x²/s²) with s = 0.15 eV, and counting both spins.", "known_error": "It wasn't checked against measurements. A measured Sommerfeld coefficient is larger than the bare one, by the electrons' coupling to vibrations and spins.", "at_the_fermi_level_per_ev_and_atom": 0.57}, "run_times": ["r²SCAN ground state and Kubo–Greenwood sums in our DFT code (99 atoms): 406 s on 16 vCPUs (AMD EPYC)."]}